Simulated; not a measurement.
{"formula": "Na2IrO3", "space_group": "C2/m", "property": "relaxed structure and ground state", "method": {"name": "B3LYP", "program": "dft", "in_general": "The crystal is relaxed with density functional theory in a plane-wave PAW code, using B3LYP, a hybrid functional that was fitted to molecules, with a fifth of exact exchange, with spin. DFT starts from a learned potential's guess (PET-MAD or PET-OMat) where that lies near the starting structure, and from the starting structure too where the guess goes far. A few collinear magnetic orders are tried wherever a moment survives, and the relaxation keeps the starting symmetry unless such an order lowers it. All this is at 0 K, for perfectly ordered crystals, without zero-point energy, spin–orbit coupling, a Hubbard U or long-range dispersion forces. Here r²SCAN relaxes each crystal first and searches its magnetic orders. B3LYP then relaxes it again on a coarser k-mesh, and its energy is corrected to the usual mesh by the change that r²SCAN shows between the two. In HSE06, where we tested it, that leaves an error of about 2 meV per atom in an insulator, and up to 20 in a metal. Where both functionals give a crystal no moments and a gap of over 0.15 eV, and r²SCAN shows that the coarser mesh displaces its structure, that is corrected in the same way."}, "caution": "Some of these results are doubtful; see the notes after them.", "values": {"volume_Å3_per_atom": 11.57, "density_g_per_cm3": 6.85, "formation_energy_eV_per_atom": -1.393, "band_gap_eV": 1.33, "magnetic_order": "ferromagnetic", "net_spin_moment_μB_per_formula_unit": 1.0, "largest_atomic_spin_moment_μB": 0.48}, "structure": {"cell": {"a": 5.51, "b": 9.496, "c": 5.628, "beta": 109.44}, "sites": [["Na", "2a", 0, 0, 0], ["Na", "2d", 0, 0.5, 0.5], ["Na", "4g", 0, 0.3403, 0], ["Ir", "4h", 0, 0.1677, 0.5], ["O", "4i", 0.2034, 0, 0.7063], ["O", "8j", 0.248, 0.1848, 0.2957]], "relaxed_in": "B3LYP", "starting_structure": "a calculated one from the Materials Project", "before_relaxation": {"space_group": "C2/m", "cell": {"a": 5.477, "b": 9.47, "c": 5.533, "beta": 109.67}, "sites": [["Na", "2a", 0, 0, 0], ["Na", "2d", 0, 0.5, 0.5], ["Na", "4g", 0, 0.3405, 0], ["Ir", "4h", 0, 0.1669, 0.5], ["O", "4i", 0.204, 0, 0.709], ["O", "8j", 0.2453, 0.1843, 0.2928]]}}, "notes_on_the_results": {"notes": ["Relaxed Na₂IrO₃: space group C2/m, 12 atoms in the primitive cell, 11.57 Å³ per atom, 6.85 g/cm³", "Neighbours: Na1 has 6 O (2 at 2.28 and 4 at 2.49 Å) [NaO₆ octahedron, angles 79 to 101°]. Na2 has 6 O at 2.30 Å [NaO₆ octahedron, angles 80 to 100°]. Na3 has 6 O (2 at 2.30, 2 at 2.43 and 2 at 2.51 Å) [NaO₆ octahedron, angles 78 to 103°]. Ir has 6 O (2 at 2.04, 2 at 2.06 and 2 at 2.07 Å) [IrO₆ octahedron, angles 79 to 95°]. O1 has 2 Ir at 2.07 Å (101° apart) and 4 Na (1 at 2.28, 1 at 2.30 and 2 at 2.43 Å). O2 has 2 Ir at 2.04 and 2.06 Å (101° apart) and 4 Na (2 at 2.30, 1 at 2.49 and 1 at 2.51 Å). The shortest Na–Na distance is 3.03 Å, Na–Ir 3.16 Å and Ir–Ir 3.17 Å.", "Formation energy: −1.393 eV per atom, from bcc Na (space group Im-3m), fcc Ir (space group Fm-3m) and O₂ molecules.", "Magnetism: ferromagnetic, with a net moment of 1.00 μB per formula unit (μ₀M = 0.168 T). The moments within atomic spheres, whose radii are about 0.4 of each atom's shortest bond and so grow with it, are Ir 0.48; O1 0.13 and 0.03; O2 0.13 and 0.03 μB. r²SCAN's lowest order has no gap, so the orders were also searched in r²SCAN with a U, and its best with opposed spins was then relaxed in B3LYP too. In B3LYP that lies 4.1 meV per Ir above parallel spins. r²SCAN favours opposed spins, so an order that wasn't run in B3LYP may lie lower than either. So that difference isn't given as the energy between orders. In r²SCAN itself, the best order with opposed spins lies 0.9 meV per Ir below parallel spins.", "This order strains the crystal by up to 0.4% and shifts atoms by up to 0.06 Å, which is averaged out in the structure above. Before that averaging, Ir has 6 O at 1.99 to 2.10 Å.", "B3LYP began from r²SCAN's result, and ran on a coarser k-mesh. r²SCAN makes this crystal a metal, unlike B3LYP, so it can't correct the energy for that mesh, which may leave it off by a few meV per atom.", "r²SCAN had relaxed the crystal to 11.26 Å³ per atom.", "Band gap (B3LYP): 1.33 eV on the run's own k-mesh. The search for edges between its points didn't find this state of the orbitals again, so the gap may be smaller."], "on_the_method": {"caveats": ["The search for edges between its points didn't find this state of the orbitals again, so the gap may be smaller."]}}, "run_times": {"this_calculation": ["r²SCAN single point, 10 runs (12 atoms): from 7 s (135 k-points, light settings) to 68 s (810 k-points, spin-polarised) on 4 vCPUs, summing to 3.8 min.", "r²SCAN single point, 21 runs (spin-polarised): from 5 s (24 atoms, 81 k-points, light settings) to 77 s (24 atoms, 360 k-points) on 16 vCPUs, summing to 6.4 min.", "r²SCAN relaxation (12 atoms, 288 k-points, spin-polarised, 6 steps): 4 s on one H100 GPU.", "r²SCAN+U single point, 15 runs: from 6 s (12 atoms, 100 k-points, light settings) to 24 s (12 atoms, 84 k-points, spin-polarised) on 4 vCPUs (AMD EPYC), summing to 3.0 min.", "r²SCAN+U single point, 14 runs (spin-polarised): from 5 s (24 atoms, 48 k-points, light settings) to 18 s (24 atoms, 144 k-points) on 16 vCPUs (AMD EPYC), summing to 2.3 min.", "r²SCAN+U search for the lowest filling of the orbitals, 2 runs (spin-polarised, light settings): 19 s (24 atoms, 12 k-points) and 2.1 min (12 atoms, 3×3×3 k-mesh) on 4 vCPUs (AMD EPYC).", "B3LYP single point, 3 runs (24 atoms, 72 k-points, spin-polarised): 62 s to 2.2 min each on 32 vCPUs, summing to 5.2 min.", "B3LYP single point, 2 runs (12 atoms, spin-polarised): 36 s (5×5×5 k-mesh) and 60 s (144 k-points) on 16 vCPUs (AMD EPYC).", "PBEsol+U single point, 23 runs (spin-polarised): from 4 s to 19 s (both of those: 12 atoms, 3×3×3 k-mesh) on 4 vCPUs, summing to 3.4 min.", "PBEsol+U search for the lowest filling of the orbitals, 5 runs (spin-polarised, light settings): from 26 s to 9.1 min (both of those: 12 atoms, 3×3×3 k-mesh) on 4 vCPUs, summing to 18 min.", "B3LYP single point, 3 runs (24 atoms, 72 k-points, spin-polarised): 5.0 to 16 min each on 32 vCPUs, summing to 27 min.", "B3LYP single point, 2 runs (12 atoms, spin-polarised): 2.6 min (5×5×5 k-mesh) and 3.5 min (144 k-points) on 16 vCPUs (AMD EPYC).", "PBEsol+U single point (24 atoms, 12 k-points, spin-polarised): 18 s on 4 vCPUs (AMD EPYC).", "PBEsol+U single point (24 atoms, 12 k-points, spin-polarised): 17 s on 16 vCPUs (AMD EPYC).", "B3LYP relaxation, 2 runs (24 atoms, 72 k-points, spin-polarised, 5 steps): 3.2 to 3.4 min each on 32 vCPUs.", "B3LYP relaxation (12 atoms, 144 k-points, spin-polarised, 6 steps): 3.1 min on 16 vCPUs (AMD EPYC).", "B3LYP relaxation (24 atoms, 72 k-points, spin-polarised, 10 steps): 83 min on 32 vCPUs (AMD EPYC).", "r²SCAN single point with band energies, 5 runs (12 atoms, 9×9×9 k-mesh, spin-polarised): from 15 s (bands at 22 k-points) to 26 s (bands at 868 k-points) on 16 vCPUs (AMD EPYC), summing to 89 s.", "B3LYP single point with band energies (12 atoms, 5×5×5 k-mesh, bands at 8 k-points, spin-polarised): 54 s on 16 vCPUs (AMD EPYC).", "B3LYP single point with band energies (12 atoms, 5×5×5 k-mesh, bands at 8 k-points, spin-polarised): 3.8 min on 16 vCPUs (AMD EPYC).", "Together these used 74 vCPU-hours and 4 s of an H100."]}}